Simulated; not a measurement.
{"formula": "LiTl3F6", "space_group": "Fm-3m", "property": "lattice thermal conductivity", "of": {"temperature_K": 300}, "method": {"name": "the phonons' Boltzmann equation with three-phonon, four-phonon and isotope scattering, and wave-like tunnelling between branches, on forces from r²SCAN", "program": "The DFT code, phono3py 4.13 and FourPhonon 1.3, with our own scripts for the force constants", "known_error": "In our tests near 300 K, some in PBEsol, crystals that were too anharmonic for this method or had imaginary modes came out at 0.3 to 4 times the measured value."}, "notes": ["The crystal is taken as perfectly ordered, and any mixing of its elements on one kind of site, as in a solid solution, would usually lower the conductivity, and greatly if their masses differ widely.", "An element's sites are numbered in the order in which the structure lists them.", "Wavevectors q are in the reciprocal axes of the conventional cell.", "The vibrations are calculated without spin–orbit coupling, which can shift them with such heavy atoms.", "The remaining notes are on the crystal's structure and ground state.", "The gap of a halide in r²SCAN is typically 25 to 35% too narrow, by our tests."], "caution": "Some of these results are doubtful; see the notes after them.", "structure": {"cell": {"a": 8.49}, "sites": [["Li", "4a", 0, 0, 0], ["Tl", "4b", 0.5, 0.5, 0.5], ["Tl", "8c", 0.25, 0.25, 0.25], ["F", "24e", 0.244, 0, 0]], "relaxed_in": "r²SCAN", "starting_structure": "a calculated one from the Open Quantum Materials Database"}, "values": {"conductivity_W_per_m_K": null}, "ground_state": {"method": "r²SCAN", "program": "dft", "energy_above_hull_meV_per_atom": 10, "magnetic_order": "none"}, "notes_on_the_results": {"notes": ["The conductivity isn't settled, since at 300 K the calculated widths of its phonons are on average 27.6% of their frequencies, counting none as over 100%, and we trust this perturbation theory only up to 8%. Without four-phonon scattering, whose calculated rates are unsure once they are so high, the mean width would be 12.9%. The fitted force constants give no imaginary phonon.", "The solution itself came to 0.60 W/(m K), as a mean over directions. That and the figures below may be far off, and count as no values. In our tests, crystals that were too anharmonic mostly came out at 0.4 to 0.9 times their measured conductivities, but CuI at 4 times. The force constants were fitted to the forces in 52 randomly displaced supercells, with Born charges found by perturbation theory with r²SCAN.", "The heat capacity is 2.49 MJ/(m³ K). In displacements as large as classical thermal motion's, the cubic forces are 23% of the harmonic ones. The strongest bonds set that figure, which says little of a loosely held atom. Over all the modes, most of which carry little heat, the phonons' widths are on average 27.6% of their frequencies, and would be 12.9% without four-phonon scattering. Four-phonon collisions make 42% of the scattering of those that carry the heat.", "Half of the heat is carried by phonons below 80 cm⁻¹, and nine tenths below 354, in a spectrum that reaches 465 and whose widest gap runs from 226 to 249. Half is carried by free paths of over 0.32 nm, in modes that hold 8.7% of the heat capacity. Half is carried by phonons that are faster than 1.3 km/s, and half by those that live longer than 0.22 ps. These medians follow whichever modes still carry the heat, so more scattering can raise them.", "By frequency, in steps of 50 cm⁻¹ from zero, the shares of the heat are 39, 20, 10, 4, 3, 2, 11 and 7%, with 4% above 400. By branch, counted from the lowest at each wavevector, the first 6 carry 11, 10, 16, 1, 1 and 3%, and the other 24 together 58%.", "These are the 8 modes with the largest shares of the heat on this mesh of 729 wavevectors, each with its number of equivalent wavevectors, its frequency, speed and lifetime, and their joint share: branch 3 at q = (1/9, 1/9, 1/9), ×8, 22 cm⁻¹, 2.7 km/s, 5.2 ps, 9.5%; branch 3 at q = (2/9, 0, 0), ×6, 25 cm⁻¹, 2.7 km/s, 3.7 ps, 4.6%; branch 1 at q = (1/9, 1/9, 1/9), ×8, 10 cm⁻¹, 1.2 km/s, 8.7 ps, 3.3%; branch 2 at q = (1/9, 1/9, 1/9), ×8, 10 cm⁻¹, 1.2 km/s, 8.7 ps, 3.3%; branch 1 at q = (2/9, 0, 0), ×6, 13 cm⁻¹, 1.3 km/s, 6.4 ps, 1.9%; branch 2 at q = (2/9, 0, 0), ×6, 13 cm⁻¹, 1.3 km/s, 6.4 ps, 1.9%; branch 1 at q = (1/3, 1/9, 1/9), ×24, 19 cm⁻¹, 1.1 km/s, 2.6 ps, 1.6%; branch 2 at q = (2/9, 2/9, 0), ×12, 17 cm⁻¹, 1.2 km/s, 2.7 ps, 1.0%. The modes nearest Γ also stand for the longer waves that the mesh misses, so their shares, and those of the lowest frequencies, depend on the mesh. The four-phonon rates are sampled at random, so the lifetime and share of a mode that is scattered mostly that way can be far off.", "It would be 34% higher without four-phonon scattering, the same with one isotope of each element, and the same by relaxation times, which treat every collision as resisting the flow. Tunnelling between modes gives 63% of it, or 0.38 W/(m K), which is left out of the shares of the heat above. Our own correction for the longest sound waves, which phono3py's mesh samples poorly, gives 4% of the conductivity. In grains of 100 nm, whose walls scatter every phonon, it is 0.59 W/(m K), or 98% as much. That includes 0.38 W/(m K) of tunnelling, which was calculated again with the walls' scattering added to the modes' widths. Of the heat in those grains, tunnelling aside, half is carried below 82 cm⁻¹ and nine tenths below 358, and the lowest three branches carry 34%. Tunnelling isn't calculated again for the mean values without four-phonon scattering and with one isotope of each element, but is held at 0.38 W/(m K).", "By the fitted force constants, the lowest optical mode at Γ is 45 cm⁻¹, with 98% of its kinetic energy on Tl (98% on Tl2); and the lowest mode of the waves that double the cell, at L, is 28 cm⁻¹, moving the atoms mostly across the wavevector, with 97% of its kinetic energy on Tl (79% on Tl2 and 18% on Tl1). Under 40 cm⁻¹ the fit can be off by tens of cm⁻¹, and can hide a weak instability. A mode can be low because its atoms are heavy, so these shares needn't show which atom is held most loosely.", "At 300 K its phonons are strongly damped. Heat then also shifts their frequencies, which is left out, and can change the value by a third or more.", "A separate calculation of its harmonic spectrum, by frozen waves, found no imaginary mode at its own wavevectors.", "The remaining notes are on the crystal's structure and ground state.", "The crystal's relaxation began in space group I4/m with 10 atoms in the primitive cell, and ended within 0.03 Å of the higher symmetry of space group Fm-3m."]}, "run_times": {"this_property": ["Drawing of randomly displaced supercells: 1 s on 4 vCPUs (AMD EPYC).", "r²SCAN single point, 46 runs: from 11 s (40 atoms, 4 k-points) to 24 s (50 atoms, 4 k-points) on 4 vCPUs (Intel Xeon), summing to 13 min.", "r²SCAN single point, 10 runs (50 atoms): from 7 s to 17 s (both of those: 2×2×2 k-mesh) on 16 vCPUs (Intel Xeon), summing to 1.7 min.", "r²SCAN DFPT permittivity and Born charges with their ground state (10 atoms, 4×4×4 k-mesh, further k-points of its own for the field's response): 10 s on 16 vCPUs (Intel Xeon).", "phono3py and FourPhonon, phonon Boltzmann transport with three-phonon scattering and randomly sampled four-phonon processes, after a fit of force constants to given forces (10 atoms, 729 three-phonon q-points): 51 s on 16 vCPUs (Intel Xeon).", "Together these used 94 vCPU-minutes."]}}